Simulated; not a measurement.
{"formula": "Ni4ZnSb", "space_group": "C2/m", "property": "Bader charges", "method": {"name": "r²SCAN, with Bader's analysis of the density", "program": "our DFT code", "known_error": "In our tests on over 100 crystals, our DFT code's and VASP's mean charges of an element differed by 0.01 e in the median, and by about 0.3 e at most, in perchlorates, where our DFT code's match a calculation with all the electrons."}, "notes": ["A Bader charge is not an oxidation state: in a salt it's usually smaller, and in an alloy it also counts how the atoms share the space.", "Our own script averages the atoms' charges, and gives any maximum of the density on a bond between two like atoms of a non-metal or metalloid to those atoms.", "Electrons between the atoms, as in an electride, count as an atom's unless the density has a maximum there.", "The values leave out spin–orbit coupling."], "structure": {"cell": {"a": 4.409, "b": 7.856, "c": 4.399, "beta": 102.99}, "sites": [["Ni", "4g", 0, 0.33, 0], ["Ni", "4h", 0, 0.1658, 0.5], ["Zn", "2a", 0, 0, 0], ["Sb", "2d", 0, 0.5, 0.5]], "relaxed_in": "r²SCAN", "starting_structure": "a calculated one from the Alexandria database"}, "values": {"mean_charges_e": {"Ni": -0.13, "Zn": 0.31, "Sb": 0.23}, "mean_basin_volumes_Å3": {"Ni": 11.6, "Zn": 11.2, "Sb": 16.5}}, "ground_state": {"method": "r²SCAN", "program": "our DFT code", "energy_above_hull_meV_per_atom": 112, "magnetic_order": "none"}, "run_times": {"this_property": ["Our DFT code, r²SCAN single point with Bader charges (6 atoms, 1,215 k-points): 59 s on 4 vCPUs (Intel Xeon)."]}}